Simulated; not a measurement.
{"formula": "Ca3Zn2In9", "space_group": "Immm", "property": "optical response and colour of a metal", "method": {"name": "r²SCAN", "program": "dft", "known_error": "In our tests on 21 metals, its reflectance near 633 nm missed the measured one by 4 percentage points in the median, but by 19 to 28 in copper, TiN and AuAl₂, and in an earlier test by 38 in VN."}, "notes": ["The spectrum is that of independent particles, without local fields or spin–orbit coupling. The free electrons' damping isn't calculated, but taken as 0.1 eV. The transitions between bands are smeared by 0.1 eV, and their lifetimes, which would smooth peaks and dips, are left out.", "A reflectance is a flat surface's at normal incidence, and the colour is that of its mirror reflection in daylight. They and ε are means over polarisations. The film is free-standing and has that mean ε, and the sunlight is AM1.5G. The sphere is far smaller than the wavelength, and a value for a range is a mean over photon energy. The dip is the lowest clear local minimum from 390 to 750 nm, and its place is only rough.", "The lowest plasmon is taken as the first energy at which ε₁ rises through zero with an ε₂ under 2, or under 5 if that zero is sharp. The strongest peak of energy loss can lie far higher. Over 8 eV ε₁ often grazes zero, so the plasmon can be many eV wide, and another zero could have counted. Its energy hasn't been tested against measurement."], "values": {"unscreened_plasma_energy_of_free_electrons_eV": 4.54, "least_unscreened_plasma_energy_over_polarisations_eV": 4.35, "polarisation_of_plasmon_and_onset": "none, as they are those of the mean ε", "lowest_plasmon_eV": 11.41, "interband_onset_eV": null, "reflectance_percent": {"450 nm": 71, "550 nm": 68, "633 nm": 66, "650 nm": 66}, "permittivity_at_633_nm": {"ε1": -10, "ε2": 28}, "dip_in_reflectance": {"wavelength_nm": 610, "reflectance_percent": 66}, "interband_ε2": {"0.5 eV": 77, "0.75 eV": 62, "1 eV": 40, "1.25 eV": 42, "1.5 eV": 36, "2 eV": 27, "3 eV": 13, "5 eV": 3.6}, "plasmonic_quality_−ε1/ε2_at_633_nm": 0.36, "colour_CIELAB": {"L*": 86, "a*": -1, "b*": -2, "C*": 2}, "sunlight_absorbed_by_an_opaque_piece_percent": 30, "daylight_through_a_10_nm_film_percent": 15, "width_of_hyperbolic_range_eV": 0.0, "absorption_of_a_small_sphere_in_water_um2_per_um3": {"400 to 700 nm": 11, "700 to 1350 nm": 3.7}, "mean_interband_ε2_from_800_to_2500_nm": 49}, "structure": {"cell": {"a": 4.696, "b": 10.998, "c": 13.518}, "sites": [["Ca", "2a", 0, 0, 0], ["Ca", "4i", 0, 0, 0.3063], ["Zn", "4h", 0, 0.1775, 0.5], ["In", "2d", 0.5, 0, 0.5], ["In", "8l", 0, 0.2867, 0.1458], ["In", "8l", 0, 0.3692, 0.3575]], "relaxed_in": "r²SCAN", "starting_structure": "a calculated one from the Alexandria database"}, "ground_state": {"method": "r²SCAN", "program": "dft", "energy_above_hull_meV_per_atom": 55, "magnetic_order": "none"}, "notes_on_the_results": {"notes": ["The free electrons' plasma energy is 4.54 eV (4.8 along a, 4.4 along b and 4.3 along c). With the transitions between bands, the lowest plasmon lies at 11.41 eV, where the mean ε₁ rises through zero and ε₂, with the free electrons' part, is 0.22.", "The mean ε₂ of the transitions between bands is already over 1 at 0.3 eV, the lowest energy that is looked at, so no onset is given. A clear window, in which it stays under 1 just above the plasmon, is looked for only where the plasmon lies under 5 eV.", "At 633 nm, depending on the polarisation, it reflects 66% along a, 62% along b and 70% along c, a contrast of 8 points.", "The absorption of a small sphere of it in water has no strong, clear peak between 0.5 and 5 eV, but rises to 111 μm² per μm³ by 5 eV. The sphere's plasmon needs ε₁ near −3.5 and a small ε₂.", "From 1.34 eV to 1.58 eV, ε₁ is negative for one polarisation and positive for another, and that is the widest of several such stretches. But to count as hyperbolic it has to be larger in size than ε₂ in both, and no such range is 0.05 eV wide. Within that stretch it comes nearest at 1.44 eV, where ε is 3.1 + 31i along a, −16 + 36i along b and −16 + 44i along c."]}, "run_times": {"this_property": ["r²SCAN single point with independent-particle optics (14 atoms, 160 k-points, 80-point k-mesh for the optics, 199 bands, k·p interpolation between the k-points): 5.6 min on 4 vCPUs (Intel Xeon)."]}}